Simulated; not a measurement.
{"formula": "HfGe2O6", "space_group": "C2/c", "property": "electric field gradients and quadrupole couplings", "method": {"name": "r²SCAN", "program": "dft", "known_error": "In our tests on 74 crystals, 83 quadrupole couplings of various elements lay typically 10% from the measured ones, and within 25% four times in five, though small ones can be far off."}, "notes": ["The gradients are for atoms at rest. Vzz is the tensor's principal value of largest size. A coupling is the size of eQVzz/h, for the isotope's tabulated quadrupole moment Q (Stone, IAEA, INDC(NDS)-0833, 2021). A site's number counts its element's sites in the structure's order.", "Spin–orbit coupling is left out, which can move the gradients at and beside Hf. In our tests it moved some heavy elements' by next to nothing, and Bi's in Bi₂Se₃ by over half.", "The remaining notes are on the crystal's structure and ground state.", "The gap in r²SCAN is typically 20 to 30% too narrow, by our tests."], "structure": {"cell": {"a": 10.188, "b": 9.296, "c": 5.649, "beta": 109.48}, "sites": [["Hf", "4e", 0, 0.107, 0.25], ["Ge", "8f", 0.2012, 0.417, 0.2504], ["O", "8f", 0.1148, 0.0626, 0.6298], ["O", "8f", 0.134, 0.4911, 0.9528], ["O", "8f", 0.1456, 0.2405, 0.2303]], "relaxed_in": "r²SCAN", "starting_structure": "a calculated one from the Alexandria database"}, "values": {"sites": {"Hf": {"Vzz_1e21_V_per_m2": -12.8, "asymmetry": 0.63, "isotope": "177Hf", "quadrupole_coupling_size_MHz": 1045, "highest_NQR_line_MHz": 215}, "Ge": {"Vzz_1e21_V_per_m2": 5.11, "asymmetry": 0.36, "isotope": "73Ge", "quadrupole_coupling_size_MHz": 24.2, "highest_NQR_line_MHz": 3.99}, "O1": {"Vzz_1e21_V_per_m2": 8.37, "asymmetry": 0.4, "Vzz_axis": "towards a neighbouring Ge", "isotope": "17O", "quadrupole_coupling_size_MHz": 5.18, "highest_NQR_line_MHz": 1.51}, "O2": {"Vzz_1e21_V_per_m2": 13.0, "asymmetry": 0.44, "Vzz_axis": "at 20° to its shortest bond (to Ge)", "isotope": "17O", "quadrupole_coupling_size_MHz": 8.05, "highest_NQR_line_MHz": 2.33}, "O3": {"Vzz_1e21_V_per_m2": 9.15, "asymmetry": 0.04, "Vzz_axis": "towards a neighbouring Ge", "isotope": "17O", "quadrupole_coupling_size_MHz": 5.66, "highest_NQR_line_MHz": 1.7}}}, "ground_state": {"method": "r²SCAN", "program": "dft", "energy_above_hull_meV_per_atom": 63, "magnetic_order": "none"}, "notes_on_the_results": {"notes": ["By Löwdin's projections, O1's p orbital along the axis of Vzz holds 1.56 electrons, and the two across it 1.75 each on average; O2's p orbital along the axis of Vzz holds 1.48 electrons, and the two across it 1.80 each on average; O3's p orbital along the axis of Vzz holds 1.53 electrons, and the two across it 1.76 each on average. These counts move charge from anions to cations, so they compare only between sites with like neighbours, and to about 0.03 electron. They can explain a change of tens of percent in a gradient, but no smaller one."]}, "run_times": {"this_property": ["r²SCAN single point with electric field gradients (18 atoms, 168 k-points): 14 s on 16 vCPUs (Intel Xeon).", "r²SCAN single point (18 atoms, 168 k-points): 18 s on 16 vCPUs (AMD EPYC).", "Together these used 8.5 vCPU-minutes."]}}